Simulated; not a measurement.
{"formula": "TiSi", "space_group": "Pnma", "property": "relaxed structure and ground state", "method": {"name": "MS2", "program": "VASP 6.6.1", "in_general": "The crystal is relaxed with density functional theory in VASP, a plane-wave PAW code, using MS2, a meta-GGA functional, with spin. DFT starts from a learned potential's guess (PET-MAD or PET-OMat) where that lies near the starting structure, and from the starting structure too where the guess goes far. A few collinear magnetic orders are tried wherever a moment survives, and the relaxation keeps the starting symmetry unless such an order lowers it. All this is at 0 K, for perfectly ordered crystals, without zero-point energy, spin–orbit coupling, a Hubbard U or long-range dispersion forces. VASP gives the energies, forces and stresses, and our own optimiser moves the atoms and the cell, with the stress corrected for the finite cutoff. In our tests, runs on one structure settled in states up to 0.17 eV per atom apart, and volumes were up to 8% too small."}, "structure": {"cell": {"a": 6.504, "b": 3.621, "c": 4.987}, "sites": [["Ti", "4c", 0.1746, 0.25, 0.1272], ["Si", "4c", 0.0451, 0.25, 0.6444]], "relaxed_in": "MS2", "starting_structure": "a calculated one from the Materials Project", "before_relaxation": {"space_group": "Pnma", "cell": {"a": 6.512, "b": 3.632, "c": 4.993}, "sites": [["Ti", "4c", 0.1757, 0.25, 0.1282], ["Si", "4c", 0.0439, 0.25, 0.6446]]}}, "values": {"volume_Å3_per_atom": 14.68, "density_g_per_cm3": 4.3, "formation_energy_eV_per_atom": -0.697, "band_gap_eV": 0.0, "magnetic_order": "none"}, "notes_on_the_results": {"notes": ["Relaxed TiSi: space group Pnma, 8 atoms in the primitive cell, 14.68 Å³ per atom, 4.30 g/cm³", "Neighbours: Ti has 7 Si at 2.55 to 2.76 Å and 8 Ti (2 at 3.17, 4 at 3.23 and 2 at 3.47 Å). Si has 2 Si at 2.39 Å and 7 Ti at 2.55 to 2.76 Å.", "Formation energy: −0.697 eV per atom, from hcp Ti (space group P6_3/mmc) and Si (space group Fd-3m).", "Magnetism: no moments. No lower state came from starting with parallel spins.", "Band gap (MS2): none, as the valence and conduction bands overlap, by at least 0.39 eV. The density of states at the Fermi level, averaged over about 0.1 eV, is 0.24 per eV per atom."]}, "run_times": {"this_calculation": ["VASP, MS2 single point, 4 runs (8 atoms): from 73 s (54 k-points, spin-polarised, light settings) to 2.8 min (384 k-points) on 4 vCPUs (AMD EPYC), summing to 7.9 min.", "The learned potential PET-OMat, finite-difference Hessian to precondition DFT's relaxation (8 atoms): 8 s on 4 vCPUs (Intel Xeon).", "VASP, MS2 relaxation (8 atoms, 168 k-points, 4 steps): 1.9 min on 16 vCPUs (Intel Xeon).", "VASP, MS2 single point with band energies (8 atoms, 360 k-points, bands at 817 k-points): 9.5 min on 16 vCPUs (Intel Xeon).", "Together these used 3.6 vCPU-hours."]}}